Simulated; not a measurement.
{"series": "the step X–H + H in a bond of the channel → bare X + H₂, in a cell of charge −1 (X is the site's own atom), at the dangling bonds in a stack of Al₂O₃ on In₀.₅Ga₀.₅As(110)", "what_changes": "the site", "about": "These values are gathered from the members' own records, and the series may have further members that aren't given here. A pair of members is compared in the methods that have both. The methods disagree on it if two put it in opposite orders, each by more than any stated margin, and it's otherwise too close to tell if one is within that margin. Signs are counted likewise. A percentage is null where the mean size is within the margin. Agreement between methods doesn't show that they're right.", "quantities": [{"quantity": "the barrier from the start, in eV", "methods_and_checks": ["Plane-wave PAW DFT, with waves that fade out about a cutoff of 510 eV and end at 561, the one k-point (¼, ¼, ¼) and 0.01 eV of Gaussian smearing. A learned potential proposed each route, and r²SCAN and HSE06 each relaxed its ends and its elastic band, unless a member's note says otherwise. The other hybrids are single points on HSE06's path, and the other functionals on r²SCAN's. Each member has its own lowest route, so the partner atoms can differ, as well as what the series changes. A route has a start and an end. Each is this route's own local minimum, with the reactants or the products side by side, and their lowest form can lie well under it. A site alone was relaxed once from the clean stack's structure, with no search for lower forms. Against 10 measured activation energies of H₂'s reaction with dangling bonds and of the H's loss, with zero-point terms, HSE06 was 0.35 eV off on average (16% of their size). That missed our marks, but beat predicting no change between like cases. The others' mean misses were: HISS 0.36 eV (17%), r²SCAN 0.39 eV (18%). At the Si and Ge of a channel, its barriers counted from H₂ in the gas were on average 0.33 eV too low (21%), and its energies to free an H atom 0.48 eV too high (18%). Some of the measured barriers count from H₂ dissolved in the oxide, which could move that first error by 0.1 eV (6%) either way. Those are all in Si, SiGe, SiC or SiO₂, and no other material's, passivant's or step's energy was checked. For Al₂O₃ on In₀.₅Ga₀.₅As(110), the HSE06 barrier for holes from In₀.₅Ga₀.₅As into amorphous Al₂O₃, as a mean over its interfaces, is 1.04 eV (39%) over one laboratory's measurement. For Al₂O₃ on In₀.₅Ga₀.₅As(110), the HSE06 barrier for electrons from the valence edge of In₀.₅Ga₀.₅As into amorphous Al₂O₃, as a mean over its interfaces, is 1.63 eV (48%) under the median of 2 laboratories' measurements. On Al₂O₃ on In₀.₅Ga₀.₅As(110): Its faces' As was allowed to bond to the film's metal but not to O, which sets a large dipole. Six As and two Ga atoms there are threefold. In HSE06 the film's bands, and probably its defects' levels with them, lie 1.5 eV lower against the channel than on a cation-terminated (001) face, and the barrier for electrons is 1.2 eV in place of 2.8. Measured barriers are nearer the latter."], "members": [{"member": "a dangling bond on As, backed by two Ga and one In, at H120, 1.1 Å into the In₀.₅Ga₀.₅As from interface 2, the lower (110) face of In₀.₅Ga₀.₅As under Al₂O₃", "note": "In HSE06 H264 starts on As20 alone, and not midway in a bond. In r²SCAN another route's start, with the reactants placed otherwise, lies 1.26 eV under this one's, so the barrier from there is that much higher. In r²SCAN another route's end, with the products placed otherwise, lies 0.77 eV under this one's, so the barrier from there is that much higher. The two paths differ in whether Al127–O196 and Ga8–H264 change, so some of the functionals' spread may come from that.", "HSE06": 0.54, "HISS": 0.71, "r²SCAN": 0.46}, {"member": "a dangling bond on Ga, backed by three As, at H110, 1.2 Å into the In₀.₅Ga₀.₅As from interface 1, the upper (110) face of In₀.₅Ga₀.₅As under Al₂O₃", "note": "In HSE06 Ga100 doesn't end bare, but bonded to Al204 too. In HSE06 and r²SCAN H264 starts on In94 alone, and not midway in a bond.", "HSE06": 0.91, "HISS": 1.05, "r²SCAN": 0.83}], "agreement": {"margin": 0.05, "all methods": {"on_each_member's_sign": {"agree": 2, "disagree": 0}, "on_each_pair's_order": {"agree": 1, "disagree": 0}}, "HISS against HSE06": {"on_each_member's_sign": {"agree": 2, "disagree": 0}, "on_each_pair's_order": {"agree": 1, "disagree": 0}, "mean_difference": 0.155, "mean_absolute_difference_as_percent_of_the_mean_size": 21.4, "mean_absolute_difference_in_changes_between_members_as_percent_of_their_mean_size": 8.1}, "r²SCAN against HSE06": {"on_each_member's_sign": {"agree": 2, "disagree": 0}, "on_each_pair's_order": {"agree": 1, "disagree": 0}, "mean_difference": -0.08, "mean_absolute_difference_as_percent_of_the_mean_size": 11.0, "mean_absolute_difference_in_changes_between_members_as_percent_of_their_mean_size": 0.0}}}, {"quantity": "the reverse barrier, in eV", "methods_and_checks": ["Plane-wave PAW DFT, with waves that fade out about a cutoff of 510 eV and end at 561, the one k-point (¼, ¼, ¼) and 0.01 eV of Gaussian smearing. A learned potential proposed each route, and r²SCAN and HSE06 each relaxed its ends and its elastic band, unless a member's note says otherwise. The other hybrids are single points on HSE06's path, and the other functionals on r²SCAN's. Each member has its own lowest route, so the partner atoms can differ, as well as what the series changes. A route has a start and an end. Each is this route's own local minimum, with the reactants or the products side by side, and their lowest form can lie well under it. A site alone was relaxed once from the clean stack's structure, with no search for lower forms. Against 10 measured activation energies of H₂'s reaction with dangling bonds and of the H's loss, with zero-point terms, HSE06 was 0.35 eV off on average (16% of their size). That missed our marks, but beat predicting no change between like cases. The others' mean misses were: HISS 0.36 eV (17%), r²SCAN 0.39 eV (18%). At the Si and Ge of a channel, its barriers counted from H₂ in the gas were on average 0.33 eV too low (21%), and its energies to free an H atom 0.48 eV too high (18%). Some of the measured barriers count from H₂ dissolved in the oxide, which could move that first error by 0.1 eV (6%) either way. Those are all in Si, SiGe, SiC or SiO₂, and no other material's, passivant's or step's energy was checked. For Al₂O₃ on In₀.₅Ga₀.₅As(110), the HSE06 barrier for holes from In₀.₅Ga₀.₅As into amorphous Al₂O₃, as a mean over its interfaces, is 1.04 eV (39%) over one laboratory's measurement. For Al₂O₃ on In₀.₅Ga₀.₅As(110), the HSE06 barrier for electrons from the valence edge of In₀.₅Ga₀.₅As into amorphous Al₂O₃, as a mean over its interfaces, is 1.63 eV (48%) under the median of 2 laboratories' measurements. On Al₂O₃ on In₀.₅Ga₀.₅As(110): Its faces' As was allowed to bond to the film's metal but not to O, which sets a large dipole. Six As and two Ga atoms there are threefold. In HSE06 the film's bands, and probably its defects' levels with them, lie 1.5 eV lower against the channel than on a cation-terminated (001) face, and the barrier for electrons is 1.2 eV in place of 2.8. Measured barriers are nearer the latter."], "members": [{"member": "a dangling bond on As, backed by two Ga and one In, at H120, 1.1 Å into the In₀.₅Ga₀.₅As from interface 2, the lower (110) face of In₀.₅Ga₀.₅As under Al₂O₃", "note": "In HSE06 H264 starts on As20 alone, and not midway in a bond. In r²SCAN another route's start, with the reactants placed otherwise, lies 1.26 eV under this one's, so the barrier from there is that much higher. In r²SCAN another route's end, with the products placed otherwise, lies 0.77 eV under this one's, so the barrier from there is that much higher. The two paths differ in whether Al127–O196 and Ga8–H264 change, so some of the functionals' spread may come from that.", "HSE06": 1.53, "HISS": 1.72, "r²SCAN": 1.4}, {"member": "a dangling bond on Ga, backed by three As, at H110, 1.2 Å into the In₀.₅Ga₀.₅As from interface 1, the upper (110) face of In₀.₅Ga₀.₅As under Al₂O₃", "note": "In HSE06 Ga100 doesn't end bare, but bonded to Al204 too. In HSE06 and r²SCAN H264 starts on In94 alone, and not midway in a bond.", "HSE06": 1.02, "HISS": 1.07, "r²SCAN": 0.89}], "agreement": {"margin": 0.05, "all methods": {"on_each_member's_sign": {"agree": 2, "disagree": 0}, "on_each_pair's_order": {"agree": 1, "disagree": 0}}, "HISS against HSE06": {"on_each_member's_sign": {"agree": 2, "disagree": 0}, "on_each_pair's_order": {"agree": 1, "disagree": 0}, "mean_difference": 0.12, "mean_absolute_difference_as_percent_of_the_mean_size": 9.4, "mean_absolute_difference_in_changes_between_members_as_percent_of_their_mean_size": 27.5}, "r²SCAN against HSE06": {"on_each_member's_sign": {"agree": 2, "disagree": 0}, "on_each_pair's_order": {"agree": 1, "disagree": 0}, "mean_difference": -0.13, "mean_absolute_difference_as_percent_of_the_mean_size": 10.2, "mean_absolute_difference_in_changes_between_members_as_percent_of_their_mean_size": 0.0}}}, {"quantity": "the reaction energy, in eV", "methods_and_checks": ["Plane-wave PAW DFT, with waves that fade out about a cutoff of 510 eV and end at 561, the one k-point (¼, ¼, ¼) and 0.01 eV of Gaussian smearing. A learned potential proposed each route, and r²SCAN and HSE06 each relaxed its ends and its elastic band, unless a member's note says otherwise. The other hybrids are single points on HSE06's path, and the other functionals on r²SCAN's. Each member has its own lowest route, so the partner atoms can differ, as well as what the series changes. A route has a start and an end. Each is this route's own local minimum, with the reactants or the products side by side, and their lowest form can lie well under it. A site alone was relaxed once from the clean stack's structure, with no search for lower forms. Against 10 measured activation energies of H₂'s reaction with dangling bonds and of the H's loss, with zero-point terms, HSE06 was 0.35 eV off on average (16% of their size). That missed our marks, but beat predicting no change between like cases. The others' mean misses were: HISS 0.36 eV (17%), r²SCAN 0.39 eV (18%). At the Si and Ge of a channel, its barriers counted from H₂ in the gas were on average 0.33 eV too low (21%), and its energies to free an H atom 0.48 eV too high (18%). Some of the measured barriers count from H₂ dissolved in the oxide, which could move that first error by 0.1 eV (6%) either way. Those are all in Si, SiGe, SiC or SiO₂, and no other material's, passivant's or step's energy was checked. For Al₂O₃ on In₀.₅Ga₀.₅As(110), the HSE06 barrier for holes from In₀.₅Ga₀.₅As into amorphous Al₂O₃, as a mean over its interfaces, is 1.04 eV (39%) over one laboratory's measurement. For Al₂O₃ on In₀.₅Ga₀.₅As(110), the HSE06 barrier for electrons from the valence edge of In₀.₅Ga₀.₅As into amorphous Al₂O₃, as a mean over its interfaces, is 1.63 eV (48%) under the median of 2 laboratories' measurements. On Al₂O₃ on In₀.₅Ga₀.₅As(110): Its faces' As was allowed to bond to the film's metal but not to O, which sets a large dipole. Six As and two Ga atoms there are threefold. In HSE06 the film's bands, and probably its defects' levels with them, lie 1.5 eV lower against the channel than on a cation-terminated (001) face, and the barrier for electrons is 1.2 eV in place of 2.8. Measured barriers are nearer the latter."], "members": [{"member": "a dangling bond on As, backed by two Ga and one In, at H120, 1.1 Å into the In₀.₅Ga₀.₅As from interface 2, the lower (110) face of In₀.₅Ga₀.₅As under Al₂O₃", "note": "In HSE06 H264 starts on As20 alone, and not midway in a bond. In r²SCAN another route's start, with the reactants placed otherwise, lies 1.26 eV under this one's, so the barrier from there is that much higher. In r²SCAN another route's end, with the products placed otherwise, lies 0.77 eV under this one's, so the barrier from there is that much higher. The two paths differ in whether Al127–O196 and Ga8–H264 change, so some of the functionals' spread may come from that.", "HSE06": -1.0, "HISS": -1.01, "r²SCAN": -0.94}, {"member": "a dangling bond on Ga, backed by three As, at H110, 1.2 Å into the In₀.₅Ga₀.₅As from interface 1, the upper (110) face of In₀.₅Ga₀.₅As under Al₂O₃", "note": "In HSE06 Ga100 doesn't end bare, but bonded to Al204 too. In HSE06 and r²SCAN H264 starts on In94 alone, and not midway in a bond.", "HSE06": -0.11, "HISS": -0.02, "r²SCAN": -0.07}], "agreement": {"margin": 0.05, "all methods": {"on_each_member's_sign": {"agree": 1, "disagree": 0, "too_close_to_tell": 1}, "on_each_pair's_order": {"agree": 1, "disagree": 0}}, "HISS against HSE06": {"on_each_member's_sign": {"agree": 1, "disagree": 0, "too_close_to_tell": 1}, "on_each_pair's_order": {"agree": 1, "disagree": 0}, "mean_difference": 0.04, "mean_absolute_difference_as_percent_of_the_mean_size": 9.0, "mean_absolute_difference_in_changes_between_members_as_percent_of_their_mean_size": 11.2}, "r²SCAN against HSE06": {"on_each_member's_sign": {"agree": 2, "disagree": 0}, "on_each_pair's_order": {"agree": 1, "disagree": 0}, "mean_difference": 0.05, "mean_absolute_difference_as_percent_of_the_mean_size": 9.0, "mean_absolute_difference_in_changes_between_members_as_percent_of_their_mean_size": 2.2}}}]}